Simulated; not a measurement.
{"formula": "V4(P4O13)(PO4)(P2O7)", "space_group": "P-1", "property": "electric field gradients and quadrupole couplings", "method": {"name": "r²SCAN+U (U = 1 eV on V)", "program": "dft", "known_error": "In our tests on 74 crystals, none a known magnet or with a U, 83 quadrupole couplings lay typically 10% from the measured ones, but small ones can be far off, and in four salts with nearly degenerate d orbitals Fe's Mössbauer splittings were mostly 1.6 to 3 times too large."}, "notes": ["The gradients are for atoms at rest. Vzz is the tensor's principal value of largest size. A coupling is the size of eQVzz/h, for the isotope's tabulated quadrupole moment Q (Stone, IAEA, INDC(NDS)-0833, 2021). A site's number counts its element's sites in the structure's order.", "The gradients are those of the magnetic state, whose order, uneven filling of the orbitals or slight distortion can give a site a gradient or an asymmetry that the structure's symmetry forbids. Where it makes a site's atoms differ, the largest is given. An NQR line leaves out the hyperfine field of that order, which would split it.", "The remaining notes are on the crystal's structure and ground state.", "In our tests on oxides, the gap in r²SCAN with a U missed measured ones by 0.5 eV on average, and was about as often too wide as too narrow.", "r²SCAN+U can choose the wrong magnetic order, or give one to a crystal that really has none."], "caution": "Some of these results are doubtful; see the notes after them.", "structure": {"cell": {"a": 10.077, "b": 10.265, "c": 10.692, "alpha": 109.04, "beta": 111.67, "gamma": 104.75}, "sites": [["V", "2i", 0, 0.3942, 0.2416], ["V", "2i", 0.0135, 0.1608, 0.3872], ["V", "2i", 0.4869, 0.3303, 0.9123], ["V", "2i", 0.4972, 0.1101, 0.4227], ["P", "2i", 0.2295, 0.6746, 0.6126], ["P", "2i", 0.2389, 0.4678, 0.7432], ["P", "2i", 0.2485, 0.1113, 0.9762], ["P", "2i", 0.2528, 0.0432, 0.5534], ["P", "2i", 0.2732, 0.2808, 0.2709], ["P", "2i", 0.3045, 0.5602, 0.2405], ["P", "2i", 0.3101, 0.8803, 0.0627], ["O", "2i", 0.1056, 0.0026, 0.827], ["O", "2i", 0.1145, 0.7107, 0.6686], ["O", "2i", 0.1254, 0.4857, 0.1735], ["O", "2i", 0.1309, 0.5086, 0.8029], ["O", "2i", 0.1324, 0.778, 0.9451], ["O", "2i", 0.138, 0.2853, 0.3033], ["O", "2i", 0.1344, 0.5552, 0.4454], ["O", "2i", 0.138, 0.9167, 0.5554], ["O", "2i", 0.1521, 0.3227, 0.5996], ["O", "2i", 0.1614, 0.0759, 0.4263], ["O", "2i", 0.1873, 0.1624, 0.0953], ["O", "2i", 0.3126, 0.6004, 0.7084], ["O", "2i", 0.3362, 0.9387, 0.2228], ["O", "2i", 0.3479, 0.1842, 0.7081], ["O", "2i", 0.3504, 0.0268, 0.0331], ["O", "2i", 0.3474, 0.5682, 0.1229], ["O", "2i", 0.3517, 0.2543, 0.9906], ["O", "2i", 0.361, 0.8138, 0.6523], ["O", "2i", 0.365, 0.4421, 0.2914], ["O", "2i", 0.3753, 0.998, 0.5129], ["O", "2i", 0.3819, 0.4794, 0.8725], ["O", "2i", 0.3813, 0.7086, 0.3814], ["O", "2i", 0.3863, 0.2398, 0.3651], ["O", "2i", 0.4109, 0.8046, 0.032]], "relaxed_in": "r²SCAN+U (U = 1 eV on V)", "starting_structure": "a calculated one from the Materials Project"}, "values": {"sites": {"V1": {"Vzz_1e21_V_per_m2": 6.67, "asymmetry": 0.13, "Vzz_axis": "towards a neighbouring O", "isotope": "51V", "quadrupole_coupling_size_MHz": 8.39, "highest_NQR_line_MHz": 1.79}, "V2": {"Vzz_1e21_V_per_m2": -7.11, "asymmetry": 0.74, "Vzz_axis": "at 76° to its shortest bond (to O)", "isotope": "51V", "quadrupole_coupling_size_MHz": 8.94, "highest_NQR_line_MHz": 1.81}, "V3": {"Vzz_1e21_V_per_m2": -6.81, "asymmetry": 0.11, "Vzz_axis": "towards a neighbouring O", "isotope": "51V", "quadrupole_coupling_size_MHz": 8.56, "highest_NQR_line_MHz": 1.83}, "V4": {"Vzz_1e21_V_per_m2": -8.01, "asymmetry": 0.52, "Vzz_axis": "towards a neighbouring O", "isotope": "51V", "quadrupole_coupling_size_MHz": 10.1, "highest_NQR_line_MHz": 2.1}, "P1": {"Vzz_1e21_V_per_m2": -4.45, "asymmetry": 0.9}, "P2": {"Vzz_1e21_V_per_m2": 5.0, "asymmetry": 0.45}, "P3": {"Vzz_1e21_V_per_m2": -6.2, "asymmetry": 0.87}, "P4": {"Vzz_1e21_V_per_m2": 2.0, "asymmetry": 0.17}, "P5": {"Vzz_1e21_V_per_m2": -5.17, "asymmetry": 0.66}, "P6": {"Vzz_1e21_V_per_m2": 6.59, "asymmetry": 0.28}, "P7": {"Vzz_1e21_V_per_m2": 5.86, "asymmetry": 0.59}, "O1": {"Vzz_1e21_V_per_m2": 9.84, "asymmetry": 0.21, "isotope": "17O", "quadrupole_coupling_size_MHz": 6.09, "highest_NQR_line_MHz": 1.81}, "O2": {"Vzz_1e21_V_per_m2": 9.64, "asymmetry": 0.67, "isotope": "17O", "quadrupole_coupling_size_MHz": 5.97, "highest_NQR_line_MHz": 1.67}, "O3": {"Vzz_1e21_V_per_m2": 9.13, "asymmetry": 0.39, "isotope": "17O", "quadrupole_coupling_size_MHz": 5.65, "highest_NQR_line_MHz": 1.65}, "O4": {"Vzz_1e21_V_per_m2": 9.02, "asymmetry": 0.1, "isotope": "17O", "quadrupole_coupling_size_MHz": 5.58, "highest_NQR_line_MHz": 1.67}, "O5": {"Vzz_1e21_V_per_m2": 9.54, "asymmetry": 0.16, "isotope": "17O", "quadrupole_coupling_size_MHz": 5.9, "highest_NQR_line_MHz": 1.76}, "O6": {"Vzz_1e21_V_per_m2": 9.66, "asymmetry": 0.64, "isotope": "17O", "quadrupole_coupling_size_MHz": 5.98, "highest_NQR_line_MHz": 1.68}, "O7": {"Vzz_1e21_V_per_m2": 10.5, "asymmetry": 0.05, "isotope": "17O", "quadrupole_coupling_size_MHz": 6.48, "highest_NQR_line_MHz": 1.94}, "O8": {"Vzz_1e21_V_per_m2": 10.3, "asymmetry": 0.14, "isotope": "17O", "quadrupole_coupling_size_MHz": 6.37, "highest_NQR_line_MHz": 1.9}, "O9": {"Vzz_1e21_V_per_m2": 9.97, "asymmetry": 0.08, "isotope": "17O", "quadrupole_coupling_size_MHz": 6.17, "highest_NQR_line_MHz": 1.85}, "O10": {"Vzz_1e21_V_per_m2": 9.13, "asymmetry": 0.1, "isotope": "17O", "quadrupole_coupling_size_MHz": 5.65, "highest_NQR_line_MHz": 1.69}, "O11": {"Vzz_1e21_V_per_m2": 13.8, "asymmetry": 0.36, "isotope": "17O", "quadrupole_coupling_size_MHz": 8.54, "highest_NQR_line_MHz": 2.5}, "O12": {"Vzz_1e21_V_per_m2": 13.0, "asymmetry": 0.5, "isotope": "17O", "quadrupole_coupling_size_MHz": 8.06, "highest_NQR_line_MHz": 2.32}, "O13": {"Vzz_1e21_V_per_m2": 9.24, "asymmetry": 0.08, "isotope": "17O", "quadrupole_coupling_size_MHz": 5.72, "highest_NQR_line_MHz": 1.71}, "O14": {"Vzz_1e21_V_per_m2": 9.98, "asymmetry": 0.3, "isotope": "17O", "quadrupole_coupling_size_MHz": 6.18, "highest_NQR_line_MHz": 1.82}, "O15": {"Vzz_1e21_V_per_m2": 13.9, "asymmetry": 0.37, "isotope": "17O", "quadrupole_coupling_size_MHz": 8.59, "highest_NQR_line_MHz": 2.51}, "O16": {"Vzz_1e21_V_per_m2": 9.76, "asymmetry": 0.22, "isotope": "17O", "quadrupole_coupling_size_MHz": 6.04, "highest_NQR_line_MHz": 1.79}, "O17": {"Vzz_1e21_V_per_m2": 9.62, "asymmetry": 0.16, "isotope": "17O", "quadrupole_coupling_size_MHz": 5.96, "highest_NQR_line_MHz": 1.78}, "O18": {"Vzz_1e21_V_per_m2": 10.0, "asymmetry": 0.3, "isotope": "17O", "quadrupole_coupling_size_MHz": 6.21, "highest_NQR_line_MHz": 1.83}, "O19": {"Vzz_1e21_V_per_m2": 13.8, "asymmetry": 0.35, "isotope": "17O", "quadrupole_coupling_size_MHz": 8.54, "highest_NQR_line_MHz": 2.5}, "O20": {"Vzz_1e21_V_per_m2": 9.28, "asymmetry": 0.62, "isotope": "17O", "quadrupole_coupling_size_MHz": 5.75, "highest_NQR_line_MHz": 1.62}, "O21": {"Vzz_1e21_V_per_m2": 9.5, "asymmetry": 0.64, "isotope": "17O", "quadrupole_coupling_size_MHz": 5.88, "highest_NQR_line_MHz": 1.65}, "O22": {"Vzz_1e21_V_per_m2": 10.2, "asymmetry": 0.21, "isotope": "17O", "quadrupole_coupling_size_MHz": 6.31, "highest_NQR_line_MHz": 1.88}, "O23": {"Vzz_1e21_V_per_m2": 9.99, "asymmetry": 0.04, "isotope": "17O", "quadrupole_coupling_size_MHz": 6.19, "highest_NQR_line_MHz": 1.86}, "O24": {"Vzz_1e21_V_per_m2": 9.49, "asymmetry": 0.14, "isotope": "17O", "quadrupole_coupling_size_MHz": 5.87, "highest_NQR_line_MHz": 1.75}}}, "ground_state": {"method": "r²SCAN+U", "program": "dft", "energy_above_hull_meV_per_atom": 8, "magnetic_order": "ferromagnetic", "kind_of_order_is_decided_in_this_method": false}, "notes_on_the_results": {"notes": ["By Löwdin's projections, V2's d orbitals hold 3.14 electrons, and dxy + dx²−y² − (dxz + dyz)/2 − dz² is −0.37, with z along the axis of Vzz; V3's d orbitals hold 3.15 electrons, and dxy + dx²−y² − (dxz + dyz)/2 − dz² is −0.67, with z along the axis of Vzz; V4's d orbitals hold 3.13 electrons, and dxy + dx²−y² − (dxz + dyz)/2 − dz² is −0.68, with z along the axis of Vzz. These counts move charge from anions to cations, so they compare only between sites with like neighbours, and to about 0.03 electron. A positive imbalance makes Vzz more positive, but uneven p orbitals, which aren't counted, often outweigh it.", "Where the asymmetry is near 1, Vzz's sign and axis say little.", "The remaining notes are on the crystal's structure and ground state.", "The magnetic order is undecided, since the lowest states are too close to rank with confidence.", "The electrons with a U may settle in several states, and this is the lowest that a search found in this cell."]}, "run_times": {"this_property": ["r²SCAN+U single point with electric field gradients (70 atoms, 48 k-points, spin-polarised): 2.5 min on 16 vCPUs (AMD EPYC).", "r²SCAN+U single point (70 atoms, 48 k-points, spin-polarised): 3.8 min on 16 vCPUs (AMD EPYC).", "Together these used 1.7 vCPU-hours."]}}